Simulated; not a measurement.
{"material": "amorphous SiO₂/largely crystalline HfO₂ with an oxide layer of 50% Dy and 50% Ta", "family": "dipole layers between amorphous silica and largely crystalline hafnia", "design": {"dopant": "Ta", "codopant": "Dy", "share": 50}, "added_cations_1e14_per_cm2": {"Dy": 3.63, "Ta": 3.63}, "method": "Learned potentials made this structure. NEP89 quenched the two films, and PET-MAD relaxed them, and then, with every mass set to 25 u, melted the middle of the stack at 5000 K, held it at 3200 K for 4.5 ps, cooled it to 1400 K in 9 ps and then to 100 K, and relaxed it. r²SCAN in our DFT code at 500 eV (PAW, Γ point, dipole correction) then relaxed it for up to 12 steps, towards 0.12 eV/Å. Atoms tagged 0 stayed where the potentials put them, and those tagged 2 moved as one body. The undoped stacks' and crystalline oxides' values were calculated beforehand in our DFT code, with the same PAW files. A threshold shift is the vacuum step of a blank, which is the same stack with a layer of HfO₂, less this stack's. The learned potential is poor for open 4f shells, so it melted Y in place of Dy, and only the DFT relaxation tells the two apart. There Dy is trivalent, with its 4f electrons held in the core, so their levels are left out of the gap.", "check_against_measurements": "This method missed its check: for six elements, differences between mean shifts were 0.32 V off, where 0.25 was allowed and predicting no change gives 0.44. That supports a large change's direction, and not its size. The other quantities are unchecked. Measured with Dy alone, in other stacks: about −0.25 V from a 1 nm cap, of which an unknown share reached the interface (Van Elshocht et al., Journal of Vacuum Science and Technology B 27, 209, 2009).", "limits": "There is no silicon channel, gate metal or fixed charge, and the layer was put at the interface by hand. The potentials have no explicit long-range electrostatics. PET-MAD's energies favour large dipoles more than r²SCAN's do, so it probably exaggerates differences between layers. The slab's free faces can set its gap. The melt's height is fixed by an assumed volume for each oxide, which the added thickness mostly repeats.", "note": "This is one small glass. Its step scatters from glass to glass by 0.6 to 1.2 V, depending on the layer, so only the mean of many is a prediction. A state's shares are as our DFT code divides it among the atoms, and another division would give other shares.", "caution": "Some of these results are doubtful; see the notes after them.", "zero_of_the_shifts": "The blank only adds HfO₂ to HfO₂, which should shift nothing, yet its vacuum step lies 0.26 ± 0.05 V from that of the stack with no layer, for an unknown cause. So the zero of these shifts is unsure by about that much, and those from the blank were mostly more negative than the measured ones. This layer's mean shift is negative from the blank and positive from the stack with no layer, so the calculation doesn't show which way it moves a threshold.", "threshold_shift_of_all_cells_V": {"mean": -0.116, "standard_error": 0.074, "cells": 128, "mean_from_the_stack_with_no_layer": 0.149}, "r2SCAN": {"vacuum_step_hafnia_less_silica_eV": -2.217, "slab_gap_eV": 4.016, "highest_filled_state_shares": {"O": 0.95, "Si": 0.02, "Hf": 0.01, "Ta": 0.01, "Dy": 0.01}, "lowest_empty_state_shares": {"O": 0.38, "Si": 0.0, "Hf": 0.15, "Ta": 0.45, "Dy": 0.01}, "threshold_shift_V": 0.673, "largest_force_left_eV_per_angstrom": 0.088, "dopants": {"Dy": {"effective_coordination_number": 5.16, "oxygen_bond_angstrom": 2.261, "share_of_its_oxygens_on_Si": 0.25, "share_of_its_oxygens_on_Hf": 0.55}, "Ta": {"effective_coordination_number": 4.7, "oxygen_bond_angstrom": 1.919, "share_of_its_oxygens_on_Si": 0.22, "share_of_its_oxygens_on_Hf": 0.44}}, "Si_O_Si_bridges": 42, "oxygens_on_one_Si": 12, "O_O_bonds": 0}, "structure_from_the_learned_potentials": {"cell_angstrom": [10.5, 10.5, 30.0], "elements": "O Si Si Si O O O Si O O O O O O O Si O O Si Si O O Si O O Si O O Si O Si O Si O Si O O O Si O O O O O Si Si O O O Si O O O O Si O O Si O O O O O Si O Si O Si Si Si O O O O O Hf O Hf O O Hf Hf Hf Hf Hf O O O Hf O O O O Hf O Hf O O O O O O O O O O O O O Hf O Hf Hf O Hf Hf O O O O Hf Hf O O O Hf O O Hf O Hf Hf Hf O O O Hf O O O O Hf O O O Ta Ta O Dy O Dy Ta O Ta O Dy O Dy O O O O O O O O O O", "tags": "111010100110101011000100100011101000011111101111011010101000010100111010111121111111212121222221221212221222122122211111211122211122221122122121111111111111111111111111", "positions_angstrom": [[8.728, 0.167, 14.444], [7.705, 9.185, 10.436], [2.284, 8.933, 11.598], [6.634, 8.382, 7.682], [8.657, 2.609, 13.696], [3.826, 2.789, 8.997], [8.647, 10.471, 10.162], [9.465, 2.589, 8.45], [0.504, 2.255, 7.986], [4.598, 1.073, 17.02], [1.092, 8.606, 10.469], [0.215, 10.23, 7.944], [5.374, 1.016, 11.7], [9.564, 5.928, 6.262], [1.69, 4.057, 10.375], [0.152, 10.073, 6.308], [1.816, 5.06, 12.801], [7.749, 5.069, 13.425], [8.408, 1.641, 6.013], [4.251, 2.934, 7.457], [5.741, 6.997, 7.684], [1.777, 9.869, 12.79], [5.97, 5.375, 7.605], [7.142, 5.053, 6.541], [6.415, 6.104, 11.437], [5.689, 0.572, 6.275], [8.088, 7.968, 7.139], [10.138, 7.206, 8.573], [9.807, 0.963, 10.653], [0.711, 7.158, 14.592], [5.814, 4.902, 10.537], [8.391, 1.663, 7.648], [3.28, 3.678, 10.298], [6.766, 9.087, 9.124], [2.854, 0.858, 6.321], [1.548, 0.157, 5.649], [4.211, 0.313, 5.605], [0.878, 0.812, 10.145], [10.34, 7.59, 10.14], [10.04, 4.527, 14.766], [4.189, 5.034, 10.332], [6.585, 9.638, 15.524], [5.089, 6.251, 13.745], [4.683, 4.481, 7.158], [7.676, 0.343, 15.637], [5.084, 9.942, 11.924], [6.368, 10.214, 18.638], [9.336, 2.39, 10.036], [3.076, 2.492, 6.396], [9.071, 4.155, 13.504], [0.211, 6.216, 10.896], [6.43, 4.784, 9.041], [8.849, 8.034, 10.678], [9.149, 4.119, 8.053], [6.61, 6.214, 13.073], [2.651, 0.53, 7.931], [3.76, 9.468, 11.042], [9.586, 7.378, 7.04], [9.504, 0.503, 5.614], [8.792, 3.213, 5.614], [6.974, 1.133, 5.424], [3.579, 2.882, 11.703], [6.045, 9.573, 6.769], [5.133, 2.524, 12.17], [5.433, 1.809, 7.312], [8.686, 4.574, 6.56], [9.858, 0.838, 12.212], [9.597, 1.293, 13.705], [0.834, 4.893, 11.51], [1.196, 0.878, 8.565], [10.085, 4.081, 12.196], [10.424, 8.464, 6.142], [6.691, 5.284, 18.89], [6.556, 2.427, 18.952], [4.82, 2.552, 20.832], [8.456, 6.439, 19.237], [10.18, 1.216, 22.76], [3.159, 3.836, 20.446], [2.893, 0.195, 19.32], [7.124, 7.575, 13.763], [5.019, 6.456, 19.301], [1.415, 6.647, 19.159], [10.068, 9.131, 20.486], [6.639, 9.246, 20.494], [6.68, 4.994, 24.149], [1.458, 5.162, 20.483], [4.931, 8.946, 24.513], [5.387, 2.785, 13.727], [4.931, 7.578, 23.043], [1.638, 6.146, 17.191], [3.175, 3.744, 22.563], [6.68, 6.462, 22.754], [10.183, 3.744, 22.566], [10.179, 4.993, 24.152], [3.178, 1.215, 22.758], [10.213, 3.839, 20.335], [4.927, 3.697, 24.514], [1.432, 8.943, 24.515], [10.227, 7.791, 19.006], [10.179, 6.463, 22.759], [4.955, 7.808, 20.912], [1.432, 3.696, 24.526], [1.429, 0.886, 24.575], [8.43, 0.89, 24.574], [3.284, 1.797, 14.77], [8.426, 6.141, 24.572], [6.687, 3.742, 22.566], [4.931, 0.888, 24.567], [4.926, 5.086, 20.732], [4.93, 2.328, 23.042], [6.687, 8.992, 22.56], [4.868, 1.216, 19.056], [1.429, 7.578, 23.04], [1.428, 6.14, 24.573], [8.43, 7.58, 23.041], [7.048, 8.667, 17.286], [10.072, 5.291, 18.649], [6.883, 1.743, 15.722], [8.486, 5.015, 20.664], [1.629, 3.34, 16.598], [10.18, 10.24, 24.146], [5.365, 8.103, 14.681], [1.453, 8.124, 20.877], [3.238, 8.124, 14.938], [3.181, 6.464, 22.758], [6.682, 10.243, 24.145], [10.182, 8.992, 22.559], [8.362, 10.272, 20.462], [6.705, 3.855, 20.404], [5.508, 7.61, 16.67], [1.429, 2.331, 23.049], [8.432, 2.332, 23.047], [3.179, 10.239, 24.145], [8.435, 3.698, 24.524], [8.5, 2.568, 20.822], [8.448, 7.765, 20.911], [3.179, 4.992, 24.15], [6.683, 1.214, 22.755], [8.411, 7.162, 17.166], [4.931, 6.14, 24.576], [8.433, 8.946, 24.516], [3.303, 9.114, 20.469], [3.179, 8.991, 22.558], [6.702, 7.754, 19.11], [4.648, 3.842, 16.482], [1.466, 1.362, 18.489], [2.884, 4.588, 16.928], [3.244, 7.698, 19.035], [10.124, 6.121, 16.237], [2.605, 7.454, 12.237], [2.255, 10.372, 14.773], [2.366, 6.744, 13.966], [3.448, 5.185, 18.718], [4.993, 2.242, 15.588], [10.359, 2.548, 18.704], [1.663, 3.325, 14.273], [8.418, 10.434, 17.032], [8.469, 1.255, 18.889], [0.549, 1.475, 14.378], [6.55, 9.279, 11.571], [1.481, 0.534, 16.908], [3.077, 2.638, 18.734], [6.099, 3.502, 11.302], [0.278, 0.138, 19.437], [4.962, 10.364, 20.691], [1.448, 2.632, 20.899], [4.753, 9.661, 13.485], [2.835, 5.162, 15.097]]}, "structure_after_r2SCAN": {"cell_angstrom": [10.5, 10.5, 30.0], "elements": "O Si Si Si O O O Si O O O O O O O Si O O Si Si O O Si O O Si O O Si O Si O Si O Si O O O Si O O O O O Si Si O O O Si O O O O Si O O Si O O O O O Si O Si O Si Si Si O O O O O Hf O Hf O O Hf Hf Hf Hf Hf O O O Hf O O O O Hf O Hf O O O O O O O O O O O O O Hf O Hf Hf O Hf Hf O O O O Hf Hf O O O Hf O O Hf O Hf Hf Hf O O O Hf O O O O Hf O O O Ta Ta O Dy O Dy Ta O Ta O Dy O Dy O O O O O O O O O O", "tags": "111010100110101011000100100011101000011111101111011010101000010100111010111121111111212121222221221212221222122122211111211122211122221122122121111111111111111111111111", "positions_angstrom": [[8.92, -0.151, 14.378], [7.715, 9.078, 10.45], [2.309, 8.708, 11.64], [6.634, 8.382, 7.682], [8.82, 2.358, 13.832], [3.826, 2.789, 8.997], [8.648, 10.395, 10.319], [9.465, 2.589, 8.45], [0.504, 2.255, 7.986], [4.855, 0.714, 16.996], [1.097, 8.455, 10.533], [0.215, 10.23, 7.944], [5.366, 0.781, 11.622], [9.564, 5.928, 6.262], [1.727, 3.923, 10.419], [0.152, 10.073, 6.308], [1.831, 4.844, 12.831], [7.825, 4.772, 13.558], [8.408, 1.641, 6.013], [4.251, 2.934, 7.457], [5.741, 6.997, 7.684], [1.843, 9.621, 12.864], [5.97, 5.375, 7.605], [7.142, 5.053, 6.541], [6.591, 5.83, 11.492], [5.689, 0.572, 6.275], [8.088, 7.968, 7.139], [10.138, 7.206, 8.573], [9.844, 0.909, 10.67], [0.928, 6.864, 14.683], [5.879, 4.731, 10.554], [8.391, 1.663, 7.648], [3.322, 3.579, 10.358], [6.766, 9.087, 9.124], [2.854, 0.858, 6.321], [1.548, 0.157, 5.649], [4.211, 0.313, 5.605], [0.906, 0.754, 10.138], [10.341, 7.461, 10.159], [10.238, 4.253, 14.777], [4.249, 4.916, 10.472], [6.8, 9.29, 15.524], [5.196, 6.013, 13.737], [4.683, 4.481, 7.158], [7.904, -0.022, 15.612], [5.111, 9.721, 11.941], [6.65, 9.769, 18.623], [9.344, 2.321, 10.031], [3.076, 2.492, 6.396], [9.183, 3.904, 13.575], [0.221, 6.063, 10.89], [6.43, 4.784, 9.041], [8.846, 7.914, 10.664], [9.149, 4.119, 8.053], [6.74, 5.936, 13.118], [2.651, 0.53, 7.931], [3.787, 9.222, 11.092], [9.586, 7.378, 7.04], [9.504, 0.503, 5.614], [8.792, 3.213, 5.614], [6.974, 1.133, 5.424], [3.642, 2.718, 11.738], [6.045, 9.573, 6.769], [5.21, 2.291, 12.116], [5.433, 1.809, 7.312], [8.686, 4.574, 6.56], [10.073, 0.835, 12.22], [9.783, 1.055, 13.756], [0.835, 4.74, 11.536], [1.196, 0.878, 8.565], [10.075, 3.928, 12.193], [10.424, 8.464, 6.142], [7.005, 4.835, 18.898], [6.888, 1.972, 18.955], [5.145, 2.098, 20.827], [8.757, 6.001, 19.24], [10.507, 0.756, 22.76], [3.478, 3.384, 20.436], [3.226, -0.26, 19.329], [7.261, 7.309, 13.773], [5.323, 6.0, 19.302], [1.742, 6.212, 19.193], [10.383, 8.67, 20.488], [6.949, 8.794, 20.486], [7.007, 4.534, 24.149], [1.781, 4.707, 20.508], [5.258, 8.486, 24.513], [5.574, 2.462, 13.674], [5.259, 7.118, 23.043], [1.954, 5.842, 17.206], [3.503, 3.284, 22.563], [7.007, 6.002, 22.754], [10.51, 3.284, 22.566], [10.507, 4.533, 24.152], [3.505, 0.755, 22.758], [10.527, 3.407, 20.343], [5.254, 3.237, 24.514], [1.76, 8.483, 24.515], [10.546, 7.354, 19.0], [10.506, 6.003, 22.759], [5.284, 7.351, 20.919], [1.759, 3.236, 24.526], [1.756, 0.426, 24.576], [8.757, 0.43, 24.574], [3.478, 1.505, 14.77], [8.753, 5.681, 24.572], [7.014, 3.282, 22.566], [5.258, 0.428, 24.568], [5.234, 4.631, 20.725], [5.258, 1.868, 23.042], [7.014, 8.532, 22.56], [5.184, 0.769, 19.028], [1.756, 7.118, 23.04], [1.756, 5.68, 24.573], [8.758, 7.12, 23.041], [7.309, 8.245, 17.256], [10.406, 4.866, 18.68], [7.107, 1.376, 15.707], [8.797, 4.567, 20.665], [1.876, 3.086, 16.569], [10.507, 9.78, 24.146], [5.518, 7.855, 14.683], [1.777, 7.667, 20.88], [3.414, 7.851, 14.958], [3.509, 6.004, 22.758], [7.009, 9.783, 24.145], [10.509, 8.532, 22.559], [8.673, 9.803, 20.417], [7.024, 3.395, 20.398], [5.742, 7.245, 16.641], [1.756, 1.871, 23.049], [8.759, 1.872, 23.047], [3.506, 9.779, 24.145], [8.762, 3.238, 24.524], [8.822, 2.111, 20.828], [8.761, 7.307, 20.91], [3.506, 4.532, 24.15], [7.011, 0.754, 22.755], [8.684, 6.747, 17.185], [5.259, 5.68, 24.576], [8.76, 8.486, 24.516], [3.636, 8.67, 20.478], [3.506, 8.531, 22.558], [7.003, 7.314, 19.088], [4.908, 3.492, 16.438], [1.782, 0.938, 18.571], [3.161, 4.297, 16.856], [3.578, 7.265, 19.054], [10.42, 5.754, 16.298], [2.652, 7.217, 12.244], [2.472, 10.074, 14.811], [2.546, 6.471, 13.964], [3.721, 4.757, 18.713], [5.224, 1.89, 15.539], [10.67, 2.12, 18.727], [1.863, 3.031, 14.246], [8.675, 10.031, 16.983], [8.797, 0.807, 18.875], [0.713, 1.211, 14.481], [6.562, 9.042, 11.594], [1.762, 0.183, 16.957], [3.379, 2.185, 18.761], [6.142, 3.263, 11.205], [0.59, -0.303, 19.486], [5.288, 9.917, 20.699], [1.769, 2.16, 20.896], [4.839, 9.473, 13.533], [3.073, 4.859, 15.033]]}, "notes_on_the_results": {"known_limit": "Where our DFT code holds a lanthanide's 4f shell in the core, it uses pslibrary's PAW files with an added f projector. That projector was set by agreement with VASP, so a repeat in VASP isn't wholly independent. "}, "run_times": ["melt and quench of 2 cells with the learned potential PET-MAD, 64 runs (168 atoms): 2,017 to 6,355 s each on 4 vCPUs (AMD EPYC, Intel Xeon).", "r²SCAN relaxation in our DFT code, 128 runs (168 atoms): 111 to 1,017 s each on 16 vCPUs (AMD EPYC, Intel Xeon).", "HSE06 single point in our DFT code, 4 runs (168 atoms): 610 to 1,222 s each on 16 vCPUs (AMD EPYC, Intel Xeon)."]}